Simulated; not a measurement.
{"formula": "K3ScSb2", "space_group": "Ibam", "property": "relaxed structure and formation energy", "method": {"name": "r²SCAN+rVV10", "program": "dft"}, "notes": ["A learned potential took the relaxation's first steps, and DFT finished it. No distortion of lower symmetry was looked for, except any that an order of spins or orbitals brings, so the crystal may be unstable against one.", "The values with spin–orbit coupling rest on a further run, with no atom moved. All the others leave it out.", "The hull is built from a list of measured and predicted phases of these elements, in the same method. Most of those were relaxed by a learned potential and then loosely by DFT, which in a few left the potential's cell as it was.", "In our tests the cohesive energies of 22 transition metals missed by 0.4 eV per atom on average, and a compound carries its elements' errors in proportion.", "A label such as K1 counts that element's sites, in the structure's order.", "The formation energy is relative to bcc K, hcp Sc (ferromagnetic in r²SCAN+rVV10, unlike the real metal; the moments lower that metal by about 40 meV per Sc atom) and rhombohedral Sb.", "Our list of phases has no other structure of this formula, so none was compared.", "The gap in r²SCAN+rVV10 is typically 20 to 30% too narrow, by our tests."], "structure": {"cell": {"a": 8.259, "b": 15.762, "c": 7.222}, "sites": [["K", "4a", 0, 0, 0.25], ["K", "8j", 0.2102, 0.3168, 0], ["Sc", "4b", 0.5, 0, 0.25], ["Sb", "8j", 0.1934, 0.5998, 0]], "relaxed_in": "r²SCAN+rVV10", "before_relaxation": {"source": "a calculated one from the Alexandria database", "space_group": "Ibam", "cell": {"a": 8.429, "b": 15.873, "c": 7.286}, "sites": [["K", "4a", 0, 0, 0.25], ["K", "8j", 0.1991, 0.3148, 0], ["Sc", "4b", 0.5, 0, 0.25], ["Sb", "8j", 0.1925, 0.5987, 0]]}}, "values": {"formation_energy_eV_per_atom": -0.77, "energy_above_hull_meV_per_atom": 0, "cohesive_energy_eV_per_atom": 2.87, "band_gap_eV": 1.33, "gap_is_direct": true, "least_direct_gap_eV": 1.33, "density_g_per_cm3": 2.87, "volume_Å3_per_atom": 39.17, "magnetic_order": "none", "formation_energy_with_spin_orbit_eV_per_atom": -0.771, "band_gap_with_spin_orbit_eV": 1.3, "least_direct_gap_with_spin_orbit_eV": 1.3, "dimensions_of_bonding": 3, "is_polar": false, "nearest_neighbours_Å": {"Sc–Sb": 2.88, "K–Sb": 3.49}, "neighbours": {"K1": "4 Sb at 3.49 Å, 6 K (2 at 3.61 and 4 at 4.16 Å) and 2 Sc at 4.13 Å", "K2": "4 Sb (1 at 3.51, 1 at 3.58 and 2 at 3.85 Å), 2 Sc at 3.82 Å and 4 K (2 at 4.16 and 2 at 4.23 Å) [1 more Sb at 4.46 Å]", "Sc": "4 Sb at 2.88 Å, 2 Sc at 3.61 Å and 4 K at 3.82 Å", "Sb": "2 Sc at 2.88 Å (78° apart) and 6 K at 3.49 to 3.85 Å [1 more K at 4.46 Å]"}, "lowest_mixture_of_other_formulas": [{"formula": "K3Sb", "space_group": "P6_3/mmc", "share_of_atoms": 0.667, "formation_energy_eV_per_atom": -0.551, "structure_is_from": "the Materials Project"}, {"formula": "ScSb", "space_group": "Fm-3m", "share_of_atoms": 0.333, "formation_energy_eV_per_atom": -1.13, "structure_is_from": "the Materials Project"}], "energy_above_that_mixture_meV_per_atom": -27}, "notes_on_the_results": {"notes": ["The relaxed crystal is itself among the listed phases, one from Alexandria.", "No moments survive from a start with parallel spins.", "The band gap is direct, at the zone-boundary point k = (0, 1, 0). Here k is in the reciprocal axes of the conventional cell."], "on_the_method": {"known_error": "On compounds with a large volume per atom in our tests, it missed measured formation enthalpies by 0.06 eV per atom and volumes by 1.7% on average. Its competing phases and elements may have used any of our builds. Put on one zero, their energies agreed within 0.13 meV per atom in nine of ten, but about one magnetic run in fifty ended in another state."}}, "run_times": {"relaxation_and_ground_state": ["The learned potential PET-MAD, first guess at the structure, which DFT may not use (12 atoms): 15 s on 4 vCPUs (AMD EPYC).", "r²SCAN+rVV10 single point, 2 runs (12 atoms): 5 s (16 k-points) and 22 s (24 k-points, spin-polarised) on 4 vCPUs.", "r²SCAN+rVV10 relaxation (12 atoms, 24 k-points, 6 steps): 37 s on 4 vCPUs (Intel Xeon Platinum 8259CL).", "r²SCAN+rVV10 relaxation (12 atoms, 75 k-points, 2 steps): 6 s on 16 vCPUs (AMD EPYC).", "r²SCAN+rVV10 single point with band energies, 2 runs (12 atoms, 24 k-points): 14 s (bands at 20 k-points) and 51 s (bands at 48 k-points) on 4 vCPUs.", "r²SCAN+rVV10+SOC single point with band energies (12 atoms, 16 k-points, bands at 9 k-points): 39 s on 4 vCPUs (Intel Xeon 6975P-C).", "Together these used 14 vCPU-minutes."]}}